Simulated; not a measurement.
{"material": "amorphous SiO₂/largely crystalline HfO₂ with an oxide layer of 75% Al and 25% Zr", "family": "dipole layers between amorphous silica and largely crystalline hafnia", "design": {"dopant": "Al", "codopant": "Zr", "share": 25}, "added_cations_1e14_per_cm2": {"Al": 5.44, "Zr": 1.81}, "method": "Learned potentials made this structure. NEP89 quenched the two films, and PET-MAD relaxed them, and then, with every mass set to 25 u, melted the middle of the stack at 5000 K, held it at 3200 K for 4.5 ps, cooled it to 1400 K in 9 ps and then to 100 K, and relaxed it. r²SCAN at 500 eV (PAW, Γ point, dipole correction) then relaxed it for up to 12 steps, towards 0.12 eV/Å. Atoms tagged 0 stayed where the potentials put them, and those tagged 2 moved as one body. The undoped stacks' and crystalline oxides' values were calculated beforehand in the DFT code, with the same PAW files. A threshold shift is the vacuum step of a blank, which is the same stack with a layer of HfO₂, less this stack's.", "check_against_measurements": "This method missed its check: for six elements, differences between mean shifts were 0.32 V off, where 0.25 was allowed and predicting no change gives 0.44. That supports a large change's direction, and not its size. The other quantities are unchecked. Measured with Al alone, in other stacks: +40 mV for each 10¹⁴/cm² (Suarez-Segovia et al., IEEE Electron Device Letters), and +0.12 V for 0.56 nm of its oxide (Zheng et al., IEEE Transactions on Electron Devices, 2022). No measured shift was compared for Zr.", "limits": "There is no silicon channel, gate metal or fixed charge, and the layer was put at the interface by hand. The potentials have no explicit long-range electrostatics. PET-MAD's energies favour large dipoles more than r²SCAN's do, so it probably exaggerates differences between layers. The slab's free faces can set its gap. The melt's height is fixed by an assumed volume for each oxide, which the added thickness mostly repeats.", "note": "This is one small glass. Its step scatters from glass to glass by 0.6 to 1.2 V, depending on the layer, so only the mean of many is a prediction. A state's shares are as the DFT code divides it among the atoms, and another division would give other shares.", "zero_of_the_shifts": "The blank only adds HfO₂ to HfO₂, which should shift nothing, yet its vacuum step lies 0.26 ± 0.05 V from that of the stack with no layer, for an unknown cause. So the zero of these shifts is unsure by about that much, and those from the blank were mostly more negative than the measured ones.", "threshold_shift_of_all_cells_V": {"mean": 0.137, "standard_error": 0.077, "cells": 126, "mean_from_the_stack_with_no_layer": 0.397}, "r2SCAN": {"vacuum_step_hafnia_less_silica_eV": -1.101, "slab_gap_eV": 3.811, "highest_filled_state_shares": {"O": 0.94, "Si": 0.0, "Hf": 0.03, "Al": 0.03, "Zr": 0.0}, "lowest_empty_state_shares": {"O": 0.4, "Si": 0.0, "Hf": 0.6, "Al": 0.0, "Zr": 0.0}, "threshold_shift_V": -0.543, "largest_force_left_eV_per_angstrom": 0.116, "dopants": {"Al": {"effective_coordination_number": 3.88, "oxygen_bond_angstrom": 1.766, "share_of_its_oxygens_on_Si": 0.26, "share_of_its_oxygens_on_Hf": 0.63}, "Zr": {"effective_coordination_number": 3.96, "oxygen_bond_angstrom": 2.017, "share_of_its_oxygens_on_Si": 0.33, "share_of_its_oxygens_on_Hf": 0.67}}, "Si_O_Si_bridges": 44, "oxygens_on_one_Si": 8, "O_O_bonds": 0}, "structure_from_the_learned_potentials": {"cell_angstrom": [10.5, 10.5, 28.0], "elements": "O Si Si O O Si Si O O Si O O Si O O O O O Si O O O O O O O O O Si O O Si O O O Si Si O O O Si O O O Si O O Si O O Si Si Si O Si O O O O Si O O Si Si Si O Si Si O O O O O O Hf O Hf Hf O O O O Hf Hf O Hf O O O O O O Hf Hf O O Hf Hf O O Hf O O Hf Hf O O O O Hf Hf O O Hf O O Hf O O O O O Hf O O Hf O Hf O Hf O O O O Hf O O O Hf O O O O Hf O Al O O Zr Al O Al O Al O O Zr Al O O O Al O O O", "tags": "011101000001011010001111010101010000000011110111101000111001010111011001112211222121221112221211221122122221111211211122121212111222221211221121111111111111111111111", "positions_angstrom": [[0.079, 10.281, 7.361], [8.06, 4.955, 13.317], [6.991, 5.701, 10.514], [0.859, 3.625, 9.506], [1.404, 2.57, 7.157], [6.742, 3.266, 8.82], [5.028, 10.358, 6.725], [2.867, 2.865, 5.047], [10.083, 4.404, 7.38], [9.795, 4.608, 5.769], [2.537, 8.238, 8.129], [8.128, 2.814, 9.497], [1.362, 2.436, 5.535], [9.084, 8.999, 11.295], [4.373, 0.334, 10.59], [9.0, 10.304, 5.202], [7.772, 4.763, 11.63], [5.268, 10.115, 8.304], [1.043, 3.939, 7.957], [8.203, 4.44, 5.418], [8.61, 9.135, 8.759], [5.634, 6.198, 11.224], [0.438, 2.469, 11.738], [0.787, 9.052, 9.794], [4.459, 1.349, 6.421], [0.624, 10.248, 12.237], [0.972, 0.906, 5.145], [4.499, 8.186, 9.881], [0.024, 10.211, 5.723], [1.635, 4.742, 11.706], [4.045, 9.175, 6.192], [4.484, 1.966, 10.742], [6.815, 3.069, 7.201], [0.403, 8.743, 5.202], [2.076, 5.134, 7.562], [9.358, 0.05, 8.413], [3.682, 5.298, 7.784], [0.218, 3.483, 5.008], [10.279, 6.094, 5.319], [7.656, 1.917, 5.082], [4.3, 6.711, 10.486], [0.68, 7.205, 12.342], [7.843, 7.011, 10.12], [2.97, 2.591, 10.621], [0.621, 7.326, 5.942], [3.918, 5.58, 9.366], [5.011, 2.297, 12.201], [5.163, 9.652, 9.834], [6.631, 9.418, 10.476], [2.228, 7.192, 5.731], [10.368, 7.074, 13.727], [4.264, 2.882, 5.893], [7.805, 0.562, 5.947], [8.265, 0.832, 7.492], [10.409, 9.855, 10.885], [5.462, 2.533, 9.543], [6.667, 4.868, 9.174], [6.435, 10.212, 5.942], [4.238, 3.925, 7.15], [1.621, 6.32, 11.371], [4.31, 6.599, 7.03], [1.155, 6.552, 9.828], [3.308, 7.849, 6.74], [1.56, 3.302, 10.944], [1.127, 7.818, 8.807], [9.862, 0.629, 9.88], [7.058, 3.302, 5.63], [7.989, 8.614, 10.168], [3.129, 6.841, 11.575], [5.545, 3.432, 5.013], [0.199, 7.421, 7.526], [9.175, 0.735, 14.288], [9.905, 7.163, 19.327], [1.915, 3.765, 19.08], [4.349, 3.725, 21.466], [0.467, 3.728, 22.94], [5.736, 9.071, 18.9], [3.252, 7.49, 17.558], [5.764, 5.48, 20.983], [3.235, 5.474, 21.178], [2.909, 0.223, 22.988], [4.748, 8.952, 17.169], [7.013, 1.974, 22.566], [1.006, 5.473, 18.948], [8.486, 5.475, 21.178], [7.014, 8.973, 22.566], [9.845, 3.704, 19.308], [2.132, 1.325, 17.762], [10.188, 5.463, 17.302], [8.158, 7.223, 22.99], [5.718, 3.728, 22.938], [5.762, 1.978, 20.981], [10.062, 2.551, 14.911], [1.764, 8.972, 22.568], [9.897, 1.887, 17.162], [1.091, 0.919, 14.871], [1.764, 5.474, 22.569], [4.35, 7.225, 21.467], [1.951, 7.264, 19.199], [6.748, 5.251, 14.188], [1.763, 1.974, 22.566], [0.468, 0.227, 22.94], [4.778, 1.244, 16.902], [9.601, 3.725, 21.466], [9.6, 7.226, 21.466], [0.467, 7.229, 22.942], [0.513, 1.978, 20.983], [9.507, 8.881, 17.456], [10.097, 0.225, 19.244], [8.704, 3.639, 17.611], [5.713, 5.587, 18.72], [3.236, 8.974, 21.178], [2.26, 5.784, 17.139], [5.502, 1.786, 18.614], [8.159, 0.223, 22.989], [7.376, 2.193, 17.857], [8.613, 6.983, 17.711], [4.967, 3.735, 19.115], [2.908, 7.221, 22.991], [3.235, 1.976, 21.177], [7.047, 7.512, 18.778], [8.485, 8.975, 21.178], [5.472, 9.804, 15.332], [2.91, 3.724, 22.992], [5.188, 6.065, 16.859], [9.599, 0.225, 21.465], [4.506, 0.178, 19.42], [0.818, 2.124, 18.866], [8.797, 3.812, 15.705], [4.349, 0.225, 21.465], [5.717, 0.229, 22.939], [0.515, 5.479, 20.984], [8.486, 1.976, 21.176], [5.717, 7.228, 22.942], [0.597, 8.844, 18.793], [0.514, 8.978, 20.982], [1.894, 8.896, 17.305], [3.78, 2.903, 14.812], [7.014, 5.474, 22.568], [5.764, 8.978, 20.983], [4.51, 7.237, 19.266], [7.786, 7.208, 15.848], [8.159, 3.724, 22.991], [8.552, 0.327, 17.708], [7.474, 9.899, 16.287], [6.109, 6.491, 15.33], [7.564, 5.184, 18.106], [6.305, 1.209, 14.413], [2.861, 1.558, 15.859], [1.037, 5.207, 16.026], [7.926, 1.214, 11.926], [4.79, 1.869, 13.855], [5.237, 7.911, 14.826], [8.229, 8.755, 15.075], [7.186, 9.359, 13.825], [9.0, 6.279, 13.43], [8.955, 2.641, 11.277], [0.163, 10.299, 13.902], [9.939, 8.613, 14.318], [1.143, 3.524, 15.605], [8.986, 3.564, 13.298], [7.585, 0.533, 13.472], [0.767, 6.365, 14.811], [3.916, 0.297, 14.512], [7.074, 0.046, 18.982]]}, "structure_after_r2SCAN": {"cell_angstrom": [10.5, 10.5, 28.0], "elements": "O Si Si O O Si Si O O Si O O Si O O O O O Si O O O O O O O O O Si O O Si O O O Si Si O O O Si O O O Si O O Si O O Si Si Si O Si O O O O Si O O Si Si Si O Si Si O O O O O O Hf O Hf Hf O O O O Hf Hf O Hf O O O O O O Hf Hf O O Hf Hf O O Hf O O Hf Hf O O O O Hf Hf O O Hf O O Hf O O O O O Hf O O Hf O Hf O Hf O O O O Hf O O O Hf O O O O Hf O Al O O Zr Al O Al O Al O O Zr Al O O O Al O O O", "tags": "011101000001011010001111010101010000000011110111101000111001010111011001112211222121221112221211221122122221111211211122121212111222221211221121111111111111111111111", "positions_angstrom": [[0.079, 10.281, 7.361], [8.24, 4.951, 13.159], [7.07, 5.719, 10.444], [0.883, 3.546, 9.527], [1.404, 2.57, 7.157], [6.791, 3.275, 8.807], [5.028, 10.358, 6.725], [2.867, 2.865, 5.047], [10.083, 4.404, 7.38], [9.795, 4.608, 5.769], [2.537, 8.238, 8.129], [8.198, 2.807, 9.424], [1.362, 2.436, 5.535], [9.126, 9.055, 11.304], [4.413, 0.328, 10.593], [9.0, 10.304, 5.202], [7.856, 4.762, 11.515], [5.268, 10.115, 8.304], [1.043, 3.939, 7.957], [8.203, 4.44, 5.418], [8.613, 9.156, 8.774], [5.723, 6.201, 11.172], [0.629, 2.439, 11.88], [0.762, 9.009, 9.731], [4.459, 1.349, 6.421], [0.843, 10.146, 12.124], [0.972, 0.906, 5.145], [4.548, 8.172, 9.833], [0.024, 10.211, 5.723], [1.732, 4.727, 11.678], [4.045, 9.175, 6.192], [4.588, 1.951, 10.761], [6.815, 3.069, 7.201], [0.403, 8.743, 5.202], [2.076, 5.134, 7.562], [9.358, 0.05, 8.413], [3.682, 5.298, 7.784], [0.218, 3.483, 5.008], [10.279, 6.094, 5.319], [7.656, 1.917, 5.082], [4.38, 6.704, 10.453], [0.82, 7.195, 12.282], [7.932, 7.032, 10.096], [3.089, 2.612, 10.623], [0.621, 7.326, 5.942], [3.955, 5.562, 9.358], [5.161, 2.255, 12.206], [5.193, 9.647, 9.831], [6.655, 9.419, 10.493], [2.228, 7.192, 5.731], [10.553, 6.954, 13.669], [4.264, 2.882, 5.893], [7.805, 0.562, 5.947], [8.265, 0.832, 7.492], [10.48, 9.838, 10.849], [5.538, 2.535, 9.551], [6.735, 4.886, 9.109], [6.435, 10.212, 5.942], [4.238, 3.925, 7.15], [1.738, 6.298, 11.324], [4.31, 6.599, 7.03], [1.23, 6.506, 9.796], [3.308, 7.849, 6.74], [1.673, 3.277, 10.953], [1.144, 7.778, 8.789], [9.932, 0.644, 9.868], [7.058, 3.302, 5.63], [8.024, 8.636, 10.192], [3.232, 6.825, 11.557], [5.545, 3.432, 5.013], [0.199, 7.421, 7.526], [9.567, 0.674, 14.043], [10.397, 6.73, 19.228], [2.437, 3.415, 18.934], [4.907, 3.316, 21.396], [1.025, 3.319, 22.871], [6.266, 8.675, 18.851], [3.75, 7.119, 17.518], [6.322, 5.071, 20.913], [3.793, 5.066, 21.108], [3.467, -0.185, 22.919], [5.228, 8.61, 17.169], [7.571, 1.566, 22.497], [1.466, 5.072, 18.837], [9.044, 5.067, 21.109], [7.572, 8.565, 22.497], [10.373, 3.377, 19.215], [2.668, 0.988, 17.686], [10.614, 5.061, 17.153], [8.716, 6.815, 22.92], [6.276, 3.319, 22.868], [6.32, 1.569, 20.911], [10.616, 2.478, 14.265], [2.322, 8.564, 22.498], [10.445, 1.496, 17.304], [1.482, 0.745, 14.668], [2.321, 5.065, 22.499], [4.908, 6.817, 21.398], [2.455, 6.847, 19.132], [6.999, 5.081, 14.143], [2.321, 1.566, 22.497], [1.026, -0.181, 22.87], [5.315, 0.81, 16.814], [10.159, 3.316, 21.397], [10.158, 6.818, 21.397], [1.025, 6.821, 22.873], [1.071, 1.57, 20.913], [9.963, 8.502, 17.415], [10.64, -0.206, 19.221], [9.272, 3.22, 17.417], [6.251, 5.195, 18.648], [3.794, 8.565, 21.109], [2.651, 5.518, 16.947], [6.039, 1.39, 18.536], [8.717, -0.185, 22.919], [7.902, 1.826, 17.795], [9.089, 6.591, 17.611], [5.519, 3.334, 19.045], [3.466, 6.813, 22.921], [3.793, 1.568, 21.108], [7.556, 7.066, 18.73], [9.043, 8.567, 21.108], [5.851, 9.7, 15.369], [3.467, 3.316, 22.922], [5.58, 5.774, 16.834], [10.157, -0.183, 21.395], [5.051, -0.211, 19.356], [1.338, 1.748, 18.826], [9.327, 3.223, 15.485], [4.907, -0.183, 21.396], [6.275, -0.179, 22.869], [1.072, 5.071, 20.914], [9.044, 1.568, 21.107], [6.275, 6.82, 22.872], [1.082, 8.433, 18.726], [1.072, 8.57, 20.913], [2.377, 8.534, 17.258], [4.213, 2.713, 14.927], [7.572, 5.065, 22.498], [6.322, 8.57, 20.914], [5.034, 6.844, 19.22], [8.158, 6.967, 15.804], [8.717, 3.315, 22.921], [9.089, -0.025, 17.696], [7.935, 9.695, 16.223], [6.447, 6.308, 15.334], [8.036, 4.76, 17.878], [6.67, 1.095, 14.368], [3.198, 1.314, 15.774], [1.422, 4.957, 15.856], [8.06, 1.253, 11.881], [5.153, 1.739, 13.853], [5.666, 7.768, 14.831], [8.502, 8.523, 15.006], [7.539, 9.248, 13.76], [9.118, 6.318, 13.286], [9.092, 2.612, 11.152], [0.468, 10.117, 13.813], [10.237, 8.48, 14.31], [1.569, 3.316, 15.308], [9.245, 3.654, 13.052], [7.924, 0.419, 13.416], [0.9, 6.081, 14.666], [4.295, 0.129, 14.433], [7.604, -0.343, 18.942]]}, "run_times": ["melt and quench of 2 cells with the learned potential PET-MAD, 64 runs (165 atoms): 2,112 to 6,407 s each on 4 vCPUs (AMD EPYC, Intel Xeon).", "r²SCAN relaxation, 128 runs (165 atoms): 99 to 1,020 s each on 16 vCPUs (AMD EPYC, Intel Xeon).", "HSE06 single point, 3 runs (165 atoms): 383 to 416 s each on 16 vCPUs (AMD EPYC)."]}